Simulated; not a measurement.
{"formula": "Sr2CoWO6", "space_group": "P-1", "property": "infrared spectrum", "method": {"name": "r²SCAN+U (U = 2.3 eV on Co and 3 eV on W), from the harmonic vibrations at Γ and the Born charges, with those charges from Berry phases, and with the electronic permittivity in HSE06", "program": "dft", "known_error": "In our tests of r²SCAN on 200 measured infrared and Raman lines of 41 crystals, half of the frequencies were within 1.6% and nine in ten within 7%, soft ones worst, but no intensity was compared with a measurement; none of those tests was on a magnet."}, "notes": ["In our tests HSE06's electronic permittivity was 5% below the measured one in MnO, and 7 to 25% below PBEsol+U's in four oxides.", "By symmetry, the optical modes are 12Ag, seen in Raman spectra alone; and 15Au, seen in infrared spectra alone.", "The lines are at their harmonic, transverse frequencies. Stability away from Γ wasn't calculated. Intensities are areas, averaged over directions and for a mole of the formula as it's written. A relative one has the largest as 100, and is null where symmetry forbids the line. Only the main shares of the kinetic energy are given. A line with no motion named may still stretch bonds.", "The values leave out spin–orbit coupling.", "The remaining notes are on the crystal's structure and ground state.", "The crystal's structure is within 0.1 Å of space group C2/m.", "In our tests on oxides, the gap in r²SCAN with a U missed measured ones by 0.5 eV on average, and was about as often too wide as too narrow.", "r²SCAN+U can choose the wrong magnetic order, or give one to a crystal that really has none.", "With a U, an order of the d orbitals can distort a crystal far more than it really does."], "caution": "Some of these results are doubtful; see the notes after them.", "values": {"infrared_active_lines": 15, "strongest_line_cm-1": 610, "its_intensity_km_per_mol": 1409, "total_intensity_km_per_mol": 10242, "highest_polar_longitudinal_frequency_cm-1": 766, "lines": [{"frequency_cm-1": 53, "symmetry": "Ag", "relative_intensity": null, "raman_active": true, "kinetic_energy": "O 95%"}, {"frequency_cm-1": 62, "symmetry": "Ag", "relative_intensity": null, "raman_active": true, "kinetic_energy": "O 99%"}, {"frequency_cm-1": 124, "symmetry": "Au", "relative_intensity": 29, "raman_active": false, "kinetic_energy": "Sr 62%, O 21%, W 15%"}, {"frequency_cm-1": 132, "symmetry": "Ag", "relative_intensity": null, "raman_active": true, "kinetic_energy": "Sr 95%"}, {"frequency_cm-1": 133, "symmetry": "Au", "relative_intensity": 21, "raman_active": false, "kinetic_energy": "Sr 65%, W 17%"}, {"frequency_cm-1": 135, "symmetry": "Ag", "relative_intensity": null, "raman_active": true, "kinetic_energy": "Sr 97%"}, {"frequency_cm-1": 142, "symmetry": "Ag", "relative_intensity": null, "raman_active": true, "kinetic_energy": "Sr 86%"}, {"frequency_cm-1": 153, "symmetry": "Au", "relative_intensity": 12, "raman_active": false, "kinetic_energy": "Sr 65%, W 20%"}, {"frequency_cm-1": 191, "symmetry": "Ag", "relative_intensity": null, "raman_active": true, "kinetic_energy": "O 85%, Sr 15%"}, {"frequency_cm-1": 214, "symmetry": "Au", "relative_intensity": 33, "raman_active": false, "kinetic_energy": "Co 61%, O 36%"}, {"frequency_cm-1": 225, "symmetry": "Au", "relative_intensity": 27, "raman_active": false, "kinetic_energy": "O 54%, Co 42%"}, {"frequency_cm-1": 238, "symmetry": "Au", "relative_intensity": 21, "raman_active": false, "kinetic_energy": "Co 50%, O 45%"}, {"frequency_cm-1": 245, "symmetry": "Au", "relative_intensity": 17, "raman_active": false, "kinetic_energy": "Co 70%, O 18%"}, {"frequency_cm-1": 255, "symmetry": "Au", "relative_intensity": 0, "raman_active": false, "kinetic_energy": "O 78%, Co 16%"}, {"frequency_cm-1": 291, "symmetry": "Au", "relative_intensity": 38, "raman_active": false, "kinetic_energy": "O 67%, W 26%"}, {"frequency_cm-1": 301, "symmetry": "Au", "relative_intensity": 71, "raman_active": false, "kinetic_energy": "O 64%, W 33%"}, {"frequency_cm-1": 309, "symmetry": "Au", "relative_intensity": 77, "raman_active": false, "kinetic_energy": "O 69%, W 28%"}, {"frequency_cm-1": 326, "symmetry": "Au", "relative_intensity": 87, "raman_active": false, "kinetic_energy": "O 79%, W 19%"}, {"frequency_cm-1": 431, "symmetry": "Ag", "relative_intensity": null, "raman_active": true, "kinetic_energy": "O 100%"}, {"frequency_cm-1": 441, "symmetry": "Ag", "relative_intensity": null, "raman_active": true, "kinetic_energy": "O 100%"}, {"frequency_cm-1": 450, "symmetry": "Ag", "relative_intensity": null, "raman_active": true, "kinetic_energy": "O 100%"}, {"frequency_cm-1": 588, "symmetry": "Ag", "relative_intensity": null, "raman_active": true, "kinetic_energy": "O 100%", "motion": "stretches W–O"}, {"frequency_cm-1": 591, "symmetry": "Ag", "relative_intensity": null, "raman_active": true, "kinetic_energy": "O 100%", "motion": "stretches W–O"}, {"frequency_cm-1": 604, "symmetry": "Au", "relative_intensity": 100, "raman_active": false, "kinetic_energy": "O 97%", "motion": "stretches W–O"}, {"frequency_cm-1": 610, "symmetry": "Au", "relative_intensity": 100, "raman_active": false, "kinetic_energy": "O 97%", "motion": "stretches W–O"}, {"frequency_cm-1": 622, "symmetry": "Au", "relative_intensity": 93, "raman_active": false, "kinetic_energy": "O 97%", "motion": "stretches W–O"}, {"frequency_cm-1": 842, "symmetry": "Ag", "relative_intensity": null, "raman_active": true, "kinetic_energy": "O 100%", "motion": "stretches W–O"}]}, "structure": {"cell": {"a": 5.595, "b": 5.601, "c": 5.607, "alpha": 119.5, "beta": 90.37, "gamma": 119.93}, "sites": [["Sr", "2i", 0.2517, 0.4986, 0.7463], ["Co", "1a", 0, 0, 0], ["W", "1f", 0.5, 0, 0.5], ["O", "2i", 0.2243, 0.9924, 0.7031], ["O", "2i", 0.2674, 0.9499, 0.2039], ["O", "2i", 0.2888, 0.5213, 0.2874]], "relaxed_in": "r²SCAN+U (U = 2.3 eV on Co and 3 eV on W)", "starting_structure": "a calculated one from the Materials Project"}, "ground_state": {"method": "r²SCAN+U", "program": "dft", "energy_above_hull_meV_per_atom": 0, "magnetic_order": "antiferromagnetic"}, "notes_on_the_results": {"notes": ["The second strongest line, at 604 cm⁻¹, is 100% as strong as the strongest, so a small error could make them change places.", "The Born charges, as means over directions and each element's atoms, are 2.56 for Sr, 2.67 for Co, 7.46 for W and −2.54 for O.", "The remaining notes are on the crystal's structure and ground state.", "The crystal's relaxation began in space group I4/m with 10 atoms in the primitive cell, and didn't keep that symmetry."]}, "run_times": {"this_property": ["r²SCAN+U finite-difference Γ-point phonons with their ground state (20 atoms, 75 k-points, spin-polarised): 75 min on 16 vCPUs (AMD EPYC).", "r²SCAN+U single point with Berry-phase polarisation, 31 runs (20 atoms, 90 k-points, spin-polarised): 85 s to 2.7 min each on 16 vCPUs (AMD EPYC), summing to 70 min.", "HSE06 single point (20 atoms, 24 k-points, spin-polarised): 8.4 min on 16 vCPUs (AMD EPYC).", "HSE06 DFPT permittivity and Born charges with their ground state (20 atoms, 24 k-points, spin-polarised): 22 min on 32 vCPUs (AMD EPYC).", "Together these used 53 vCPU-hours."]}}